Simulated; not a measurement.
{"formula": "LaSc5In6", "space_group": "Immm", "property": "electric field gradients and quadrupole couplings", "method": {"name": "r²SCAN", "program": "dft", "known_error": "In our tests on 74 crystals, 83 quadrupole couplings of various elements lay typically 10% from the measured ones, and within 25% four times in five, though small ones can be far off."}, "notes": ["The gradients are for atoms at rest. Vzz is the tensor's principal value of largest size. A coupling is the size of eQVzz/h, for the isotope's tabulated quadrupole moment Q (Stone, IAEA, INDC(NDS)-0833, 2021). A site's number counts its element's sites in the structure's order.", "Spin–orbit coupling is left out, which can move the gradients at and beside In. In our tests it moved some heavy elements' by next to nothing, and Bi's in Bi₂Se₃ by over half."], "caution": "Some of these results are doubtful; see the notes after them.", "values": {"sites": {"La": {"Vzz_1e21_V_per_m2": 2.07, "asymmetry": 0.48, "isotope": "139La", "quadrupole_coupling_size_MHz": 10.3, "highest_NQR_line_MHz": 2.16}, "Sc1": {"Vzz_1e21_V_per_m2": -1.5, "asymmetry": 0.24, "isotope": "45Sc", "quadrupole_coupling_size_MHz": 7.97, "highest_NQR_line_MHz": 1.7}, "Sc2": {"Vzz_1e21_V_per_m2": 0.23, "asymmetry": 0.89, "isotope": "45Sc", "quadrupole_coupling_size_MHz": 1.25, "highest_NQR_line_MHz": 0.245}, "Sc3": {"Vzz_1e21_V_per_m2": 0.92, "asymmetry": 0.07, "isotope": "45Sc", "quadrupole_coupling_size_MHz": 4.9, "highest_NQR_line_MHz": 1.05}, "In1": {"Vzz_1e21_V_per_m2": -1.08, "asymmetry": 0.94, "Vzz_axis": "along b (towards a neighbouring In)", "isotope": "115In", "quadrupole_coupling_size_MHz": 20.2, "highest_NQR_line_MHz": 3.11}, "In2": {"Vzz_1e21_V_per_m2": -0.8, "asymmetry": 0.14, "Vzz_axis": "at 48° to its shortest bond (to Sc)", "isotope": "115In", "quadrupole_coupling_size_MHz": 14.8, "highest_NQR_line_MHz": 2.47}}}, "structure": {"cell": {"a": 5.141, "b": 7.181, "c": 15.442}, "sites": [["La", "2a", 0, 0, 0], ["Sc", "2d", 0.5, 0, 0.5], ["Sc", "4i", 0, 0, 0.3315], ["Sc", "4j", 0.5, 0, 0.1589], ["In", "4h", 0, 0.2233, 0.5], ["In", "8l", 0, 0.2632, 0.1749]], "relaxed_in": "r²SCAN", "starting_structure": "a calculated one from the Alexandria database"}, "ground_state": {"method": "r²SCAN", "program": "dft", "energy_above_hull_meV_per_atom": 75, "magnetic_order": "none"}, "notes_on_the_results": {"notes": ["At In1, a coarser mesh of k-points changes the gradient by 13%.", "At In2, a coarser mesh of k-points changes the gradient by 16%.", "By Löwdin's projections, In1's p orbital along the axis of Vzz holds 0.80 electrons, and the two across it 0.82 each on average; In2's p orbital along the axis of Vzz holds 0.81 electrons, and the two across it 0.82 each on average. These counts move charge from anions to cations, so they compare only between sites with like neighbours, and to about 0.03 electron. In our tests an imbalance of under 0.2 electron followed the gradient poorly.", "At La, Sc1, Sc2 and Sc3, a coarser mesh of k-points may change the gradient by up to a quarter, or by 0.04 × 10²¹ V/m² where it is small.", "Where the asymmetry is near 1, Vzz's sign and axis say little."]}, "run_times": {"this_property": ["r²SCAN single point with electric field gradients, 2 runs (12 atoms): 13 s (320 k-points) and 18 s (648 k-points) on 16 vCPUs (AMD EPYC).", "r²SCAN single point (12 atoms, 320 k-points): 15 s on 16 vCPUs (AMD EPYC).", "Together these used 12 vCPU-minutes."]}}